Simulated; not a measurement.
{"formula": "Ca2ZrSe4", "space_group": "Pbam", "property": "band gap", "method": {"name": "HSE06, without phonons or spin–orbit coupling, but for the values that name the coupling", "program": "dft", "known_error": "In our tests on 150 semiconductors to which it gave 1 to 4 eV, HSE06 missed the measured gap by 0.3 eV on average, and was up to about 1 eV too narrow in ionic ones."}, "notes": ["In our tests on 16 gaps under 4 eV, HSE06 with the coupling was 0.2 eV narrower than measured on average, and it can be 1 eV narrower in an ionic crystal."], "values": {"band_gap_eV": 1.56, "gap_type": "direct", "valence_top_at": "Γ", "conduction_bottom_at": "Γ", "least_direct_gap_eV": 1.56, "band_gap_with_spin_orbit_eV": 1.49}, "structure": {"cell": {"a": 7.302, "b": 12.232, "c": 4.029}, "sites": [["Ca", "4g", 0.0992, 0.3171, 0], ["Zr", "2b", 0, 0, 0.5], ["Se", "4g", 0.2413, 0.046, 0], ["Se", "4h", 0.118, 0.794, 0.5]], "relaxed_in": "r²SCAN+rVV10", "starting_structure": "a calculated one from the Alexandria database"}, "ground_state": {"method": "r²SCAN+rVV10", "program": "dft", "energy_above_hull_meV_per_atom": 53, "band_gap_eV": 1.11, "magnetic_order": "none"}, "notes_on_the_results": {"notes": ["The gap with spin–orbit coupling is HSE06's, less the 0.07 eV that the coupling takes from the gap in r²SCAN on this structure."]}, "run_times": {"this_property": ["HSE06 single point (14 atoms, 48 k-points): 31 s on 16 vCPUs (AMD EPYC).", "r²SCAN single point, 2 runs (14 atoms): 12 s (24 k-points) and 26 s (135 k-points) on 4 vCPUs (AMD EPYC).", "r²SCAN single point with band energies (14 atoms, 24 k-points, bands at 66 k-points): 15 s on 16 vCPUs (AMD EPYC).", "r²SCAN single point with band energies (14 atoms, 24 k-points, bands at 4 k-points): 13 s on 4 vCPUs (AMD EPYC).", "r²SCAN+SOC single point with band energies (14 atoms, 24 k-points, with a search for the band edges over many further k-points): 24 s on 16 vCPUs (AMD EPYC).", "Together these used 22 vCPU-minutes.", "Of these, the runs added for a study of the band edges with spin–orbit coupling (methods run: r²SCAN, r²SCAN+SOC) used 14 vCPU-minutes.", "A calculation may also rest on runs that weren't added for it."]}}